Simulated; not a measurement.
{"material": "5 layers of BN, stacked as Ab Ca Ac Ca Ab", "series": ["5 layers of BN: the stacking changes"], "method": "Plane-wave PAW DFT in VASP, with static nuclei and a dipole correction, for a free-standing stack. It's relaxed in r²SCAN+rVV10 at 550 eV and 15×15 k-points, and again in each of rev-vdW-DF2, optB86b-vdW and LDA, on that method's own lattice. The lattice is the lone layer's. HSE06-D3(BJ) gives single points on the r²SCAN+rVV10 structures, at 450 eV and 12×12 k-points. Levels are generalised Kohn–Sham ones, on the mesh and the lines of symmetry, or for HSE06 on its mesh and at the main method's edges and valleys. Spin–orbit coupling is left out unless it's named, and starts with spin were tried in r²SCAN+rVV10. Each layer's type of structure is assumed, and it may never have been made in that form. The stacking is chosen, and keeps its threefold symmetry. It needn't be the lowest. The FFT grids are set by hand, so that compared runs share them, and VASP warns wherever one is under its accurate size.", "definitions": "A stacking's letters are its planes' sites from the bottom, with capitals for the anions and a space between layers. Two layers are parallel if the sites run the same way from the first plane of each to its second. The binding energy is against the layers alone on the same lattice, per area of one interface, and a spacing is between the facing planes of atoms. The potential's step is the electrostatic potential in the vacuum above less that below, and so is positive where the dipole points up. An electron's vacuum level is that much higher below than above. The polarisation is the dipole per area, which is ε₀ times the step. The moved electrons are those that cross the middle of a gap as the layers are put together.", "known_errors": ["Against measurements, r²SCAN+rVV10's mean absolute error, as a share of their mean, is 16% for the steps of BN's and four dichalcogenides' parallel stacks of 2 to 6 layers (chiefly Wang et al., arXiv:2108.07659, and Cao et al., arXiv:2407.20303; 14 values, mostly too low; 18% in changes between like cases, with 13 of 16 the right way; mark met); 0.3% for hexagonal layers' lattice constants, against their bulk crystals' (11 values, mostly too high; 2.2% in changes between like cases, with 53 of 53 the right way; mark met); 1.6% for the distances between layers' middles, against their bulk crystals' (13 values, mostly too high; 3.4% in changes between like cases, with 67 of 67 the right way; mark met). The marks are our own, and were set beforehand.", "r²SCAN+rVV10's steps are 10% off measured ones in bilayers and 20% in thicker stacks, for BN and dichalcogenides. It puts MoS₂'s above those of WS₂, MoSe₂ and WSe₂, where the one study of all four puts it lowest.", "The LDA has no long-range dispersion. Its binding energies in an early sample of bilayers differ from r²SCAN+rVV10's by 34% (144 cases, mostly below, and 50% at worst).", "Band edges and gaps weren't checked against measurements. These methods' gaps, HSE06's included, are usually under a free layer's quasiparticle gap."], "layers": [{"layer": "BN", "structure": "a flat honeycomb", "r²SCAN+rVV10": {"own_lattice_constant_A": 2.498, "strain_percent": 0.0, "size_of_its_own_step_V": 0.0}}], "each_layer_against_the_one_below": ["parallel", "antiparallel", "antiparallel", "parallel"], "lattice_constant_A": {"r²SCAN+rVV10": 2.498, "rev-vdW-DF2": 2.509, "optB86b-vdW": 2.51, "LDA": 2.489}, "binding_energy_meV_per_A2": {"r²SCAN+rVV10": 21.46, "LDA": 10.19}, "spacings_from_the_bottom_A": {"r²SCAN+rVV10": [3.275, 3.269, 3.269, 3.275], "rev-vdW-DF2": [3.269, 3.271, 3.271, 3.269], "optB86b-vdW": [3.255, 3.259, 3.259, 3.255], "LDA": [3.224, 3.248, 3.248, 3.224]}, "potential's_step_mV": {"r²SCAN+rVV10": 0.0, "rev-vdW-DF2": 0.0, "optB86b-vdW": 0.0, "LDA": 0.0, "HSE06-D3(BJ)": 0.0}, "methods_agree_on_its_sign": "too small to tell", "polarisation_pC_per_m": {"r²SCAN+rVV10": 0.0, "rev-vdW-DF2": 0.0, "optB86b-vdW": 0.0, "LDA": 0.0, "HSE06-D3(BJ)": 0.0}, "rise_of_the_mean_potential_at_the_atoms_from_each_layer_to_the_next_mV": {"r²SCAN+rVV10": [-90.9, 1.1, -1.1, 90.9], "rev-vdW-DF2": [-105.0, -0.6, 0.6, 105.0], "rev-vdW-DF2 with spin–orbit coupling": [-105.0, -0.6, 0.6, 105.0], "optB86b-vdW": [-114.4, -1.0, 1.0, 114.4], "LDA": [-128.8, -2.6, 2.6, 128.8], "HSE06": [-88.9, -0.6, 0.6, 88.9]}, "electrons_moved_up_across_each_gap_1e12_per_cm2": {"r²SCAN+rVV10": [2.96, -0.03, 0.03, -2.96]}, "gap_eV": {"r²SCAN+rVV10": 4.887, "rev-vdW-DF2": 4.256, "rev-vdW-DF2 with spin–orbit coupling": 4.256, "optB86b-vdW": 4.271, "LDA": 4.125, "HSE06": 5.616}, "valence_and_conduction_edges_against_the_vacuum_above_eV": {"r²SCAN+rVV10": [-5.978, -1.091], "rev-vdW-DF2": [-5.908, -1.652], "rev-vdW-DF2 with spin–orbit coupling": [-5.908, -1.652], "optB86b-vdW": [-5.87, -1.599], "LDA": [-5.984, -1.859], "HSE06": [-6.515, -0.899]}, "their_places": {"r²SCAN+rVV10": ["0.93 of the way from Γ to K, with 2%, 26%, 43%, 26% and 2% on the layers from the bottom", "M, with 7%, 24%, 38%, 24% and 7% on the layers from the bottom"], "rev-vdW-DF2 with spin–orbit coupling": ["0.93 of the way from Γ to K, with 2%, 26%, 44%, 26% and 2% on the layers from the bottom", "M, with 7%, 24%, 38%, 24% and 7% on the layers from the bottom"], "HSE06": ["0.93 of the way from Γ to K, with 3%, 26%, 42%, 26% and 3% on the layers from the bottom", "M, with 7%, 24%, 37%, 24% and 7% on the layers from the bottom"]}, "r²SCAN+rVV10_structure": {"cell_A": [[2.1632, -1.2489, 0.0], [2.1632, 1.2489, 0.0], [0.0, 0.0, 27.0]], "fractional_positions": {"N": "0.0000 0.0000 0.2576; 0.6667 0.6667 0.3789; 0.0000 0.0000 0.5000; 0.6667 0.6667 0.6211; 0.0000 0.0000 0.7424", "B": "0.3333 0.3333 0.2577; 0.0000 0.0000 0.3789; 0.6667 0.6667 0.5000; 0.0000 0.0000 0.6211; 0.3333 0.3333 0.7423"}}, "run_times": ["r²SCAN+rVV10 relaxation in VASP, 3 runs (2 atoms): 38 to 86 s each on 8 vCPUs (AMD EPYC).", "r²SCAN+rVV10 relaxation in VASP (10 atoms): 545 s on 16 vCPUs (Intel Xeon).", "r²SCAN+rVV10 single point and bands in VASP (10 atoms): 138 s on 32 vCPUs (AMD EPYC).", "rev-vdW-DF2 relaxation in VASP, 3 runs (2 to 10 atoms): 40 to 335 s each on 8 vCPUs (AMD EPYC).", "rev-vdW-DF2 single point and bands in VASP (10 atoms): 94 s on 16 vCPUs (AMD EPYC).", "rev-vdW-DF2 single point and bands with spin–orbit coupling in VASP (10 atoms): 438 s on 32 vCPUs (AMD EPYC).", "optB86b-vdW relaxation in VASP, 3 runs (2 to 10 atoms): 53 to 327 s each on 8 vCPUs (AMD EPYC).", "optB86b-vdW single point and bands in VASP (10 atoms): 103 s on 16 vCPUs (AMD EPYC).", "LDA relaxation in VASP, 3 runs (2 to 10 atoms): 17 to 264 s each on 8 vCPUs (AMD EPYC).", "LDA single point and bands in VASP (10 atoms): 138 s on 16 vCPUs (AMD EPYC).", "r²SCAN+rVV10 single points with spin in VASP (10 atoms): 584 s on 16 vCPUs (AMD EPYC).", "r²SCAN+rVV10 single points of the layers, together and alone, in VASP (10 atoms): 339 s on 16 vCPUs (AMD EPYC).", "HSE06-D3(BJ) single point in VASP (10 atoms): 535 s on 32 vCPUs (Intel Xeon)."]}